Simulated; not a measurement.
{"title": "F• breaking the C–C dimer bond of (*C)₂(*CF)CF, on diamond(100)-(2×1), with one F on each dimer atom", "sort": "a radical's attack on a dimer bond", "process": "chemical etching, by neutral molecules or atoms in a vacuum, with no ions, light or solvent", "equation": "(*C)₂(*CF)CF + F(g) → (*C)₂CF₂ + *CF•", "notation": "A star marks an atom that is bound to the rest of the solid, a dot a dangling bond, and (g) one molecule or atom in the gas.", "surface": "diamond(100)-(2×1), with one F on each dimer atom. It was made from the H-ended face, with F in place of each H.", "molecules": ["F, fluorine atom"], "series": [{"series": "A radical breaks one of a surface atom's bonds (the surface: diamond(100)-(2×1), with one F on each dimer atom; the site: 1; the bond: to *CF (a dimer bond); the atom's end groups: F; the atom's bonds to the solid: 3; the atom that the radical attacks: the reacting one)", "what_changes": "the etchant", "here": "F"}, {"series": "A radical breaks one of a surface atom's bonds (the etchant: F; the surface: diamond(100)-(2×1), with one F on each dimer atom; the site: 1; the atom's end groups: F; the atom's bonds to the solid: 3; the atom that the radical attacks: the reacting one; the kind of bond: one to the solid)", "what_changes": "the bond", "here": "to *CF (a dimer bond)"}, {"series": "A radical breaks one of a surface atom's bonds (the etchant: F; the atom's end groups: F; the atom's bonds to the solid: 3; the atom that the radical attacks: the reacting one; the kind of bond: one to the solid)", "what_changes": "the surface and its site, and where an atom has unlike bonds the one that breaks", "here": "diamond(100)-(2×1), with one F on each dimer atom; site 1; (*C)₂(*CF)CF; bond to *CF (a dimer bond)"}, {"series": "A radical breaks one of a surface atom's bonds (the etchant: F; the surface: diamond(100)-(2×1), with one F on each dimer atom; the site: 1; the atom's end groups at first: F; the atom that the radical attacks: the reacting one; the kind of bond: one to the solid; the earlier steps' gas: F₂)", "what_changes": "the number of earlier steps on that atom, and where an atom has unlike bonds the one that breaks", "here": "0, (*C)₂(*CF)CF, bond to *CF (a dimer bond)"}], "method": {"slab": "The slab was cut from the bulk crystal, with 8 atomic layers and a back of H-ended dimers. The lowest 3 layers and their H are held. For this record DFT relaxed all but the 64 held atoms of the slab's 160 (C₁₂₈H₁₆F₁₆), in a periodic cell of 10.06 by 10.06 Å at 90° (1.01 nm²) that is 22.5 Å high.", "dft": "Plane-wave PAW DFT, with a cutoff of 570 eV (around which the plane waves fade out), a 2×2 mesh of k-points shifted from Γ by 0.5 and 0.5 of a step, Gaussian smearing of 0.01 eV and a dipole correction. Each gas is one molecule in a box, at the same cutoff. Structures were converged on r²SCAN+rVV10's own forces, to 0.03 eV/Å unless a doubt says otherwise, by our optimiser, in which a learned potential only chooses the next point. Each energy is then a single point with a search for lower electronic states, magnetic ones included. The values in HSE06-D3(BJ), rev-vdW-DF2 and RPBE are such single points on r²SCAN+rVV10's structures, and not those methods' own minima or saddles. RPBE has no dispersion term, so can put a state that dispersion binds, as it does a large adsorbed molecule, far too high.", "search": "Paths were searched with the potential PET-MAD (PET-MAD-S 1.6, learned from r²SCAN without spin), with D3(BJ) added. From 1 choice of reacting atoms it relaxed 98 poses with the bonds half made, tried to climb from 7 of them to saddles, and drove the bonds from 10 other starts, and found 17 paths, repeats included. 2 of the lowest paths were then tried in DFT. The record gives one that runs downhill from the gas if there is one, and otherwise the lowest, preferring those without side reactions. Each saddle has a negative curvature in DFT, and was followed down on both sides. A lower path, or another reaction altogether, may exist. Any barrier between the gas and the path's start wasn't searched for in DFT. Beside those counts, a second search from 23 new starts, with another learned potential, offered DFT one further path. The path that is given came from it. Paths that begin after some other reaction were refused. The lowest product was also sought by a second search, from new starts. Products with no other broken bond were also sought from every side of the bond. In a further try DFT led the etchant to the bond along 1 open line, which PET-MAD had helped to choose. On a line, one of the etchant's atoms was held near points 0.2 Å apart while the rest relaxed roughly, and was then let go. Saddles were sought freely from the humps of any line that ended as asked. Of 1 start, none gave the step's new bonds with no other change, and 1 took the etchant to another atom or bond.", "clusters": "A value “on a cluster” is the slab's in HSE06-D3(BJ), plus the named method's less HSE06-D3(BJ)'s on C9H12F3, which is cut from each structure around the reacting atoms, with H on its 12 cut bonds. A gas is its own cluster. Those runs are the DFT code's, all-electron and scalar-relativistic, with the functionals in x2c-TZVPPall with added diffuse functions, and with no counterpoise correction. CCSD(T) is on restricted Hartree–Fock orbitals, with a frozen core and frozen natural orbitals, in x2c-TZVPPall, and MP2 adds the step to x2c-QZVPPall with diffuse functions, without extrapolating. Whatever the cluster leaves out, such as most of a molecule's binding by dispersion, stays the hybrid's. As a test of the cut, the change from r²SCAN+rVV10 to HSE06-D3(BJ) in the barrier differs by 0.25 eV between cluster and slab, or 11% of that value.", "zero_point_terms": "They are harmonic, from the vibrations of 9 atoms at and around the reacting bonds, with all the others held.", "warnings": "The optimiser's points go through the program's interface for dynamics, which can warn of a trajectory's energy whenever the search jumps to an unrelated structure. A real change of electronic state at a given structure shows against its single point, and is then listed as a doubt."}, "known_errors": ["For five abstractions of H from silanes and germane by H or Br atoms in the gas, whose measured activation energies are 0.03 to 0.22 eV, r²SCAN+rVV10 and HSE06-D3(BJ) gave no barrier, and CCSD(T) on r²SCAN+rVV10's paths was 67% too low, so all missed our mark. The highest step of one atom's removal didn't predict the measured activation energies of eight whole etches of Si and SiO₂, and missed our mark. Three of those, all by halogens or their atoms, had a stage for which no path to a stable product was found, and the other five were off by 0.8 eV on average (about 80%).", "In a random 44 steps with a whole barrier, a harder search from another seed moved that by a mean 0.04 eV (3%), and lowered no highest saddle by over 0.05 eV, but in two it found only a barrier 0.3 or 0.5 eV (5 or 48%) higher. Of eight with a partial or stray path, it lowered one by 1.05 eV (75% of those barriers' mean). Of 11 with no barrier, it gave a saddle in one. ", "Energies are electronic ones, extrapolated to no smearing, with no zero-point, thermal or entropy terms and no spin–orbit coupling. They hold for this slab and coverage, and the slab's size wasn't varied for this case.", "A radical's barrier depends on the side from which it comes, and even a harder search can miss the best side. "], "doubts": ["Semilocal DFT spreads an unpaired electron too widely, which usually lowers a radical's barriers, and can remove them."], "reacting_bonds": {"mechanism_searched": "The radical binds to the reacting C atom, and the bond parts. An attack on the bond's other atom is another step.", "site_and_mechanism": "directly", "bonds_to_form": ["C113–F161"], "bonds_to_break": ["C113–C116"]}, "outcome": "One saddle was found on the path.", "values": [{"quantity": "barrier", "definition": "The energy of the saddle less that of the path's start.", "eV": {"r²SCAN+rVV10": 2.26, "CCSD(T) on a cluster": 3.06, "HSE06-D3(BJ)": 2.82, "rev-vdW-DF2": 2.16, "RPBE": 2.94, "ωB97M-V on a cluster": 2.87}, "agreement": "The slab's 3 methods with dispersion span 0.66 eV, or 29% of r²SCAN+rVV10's value.", "zero_point_term_to_add_eV": {"r²SCAN+rVV10": 0.01}}, {"quantity": "saddle's energy from the gas", "definition": "The energy of the saddle less that of the reactants apart. It's negative where the saddle lies below the gas's level.", "eV": {"r²SCAN+rVV10": 2.15, "CCSD(T) on a cluster": 3.08, "HSE06-D3(BJ)": 2.8, "rev-vdW-DF2": 2.0, "RPBE": 2.92, "ωB97M-V on a cluster": 2.86}, "agreement": "The slab's 3 methods with dispersion agree on the sign, and span 0.80 eV, or 37% of r²SCAN+rVV10's value. RPBE, without dispersion, has the same sign as r²SCAN+rVV10.", "zero_point_term_to_add_eV": {"r²SCAN+rVV10": 0.02}}, {"quantity": "reverse barrier", "definition": "The energy of the saddle less that of the path's end.", "eV": {"r²SCAN+rVV10": 1.1, "CCSD(T) on a cluster": 1.45, "HSE06-D3(BJ)": 1.3, "rev-vdW-DF2": 0.83, "RPBE": 0.75, "ωB97M-V on a cluster": 1.31}, "agreement": "The slab's 3 methods with dispersion span 0.47 eV, or 43% of r²SCAN+rVV10's value.", "zero_point_term_to_add_eV": {"r²SCAN+rVV10": -0.07}}, {"quantity": "adsorption energy", "definition": "The energy of the path's start less that of the reactants apart. It's negative where the gas binds, before it reacts. Only places near the reacting sites were searched.", "eV": {"r²SCAN+rVV10": -0.11, "CCSD(T) on a cluster": 0.02, "HSE06-D3(BJ)": -0.02, "rev-vdW-DF2": -0.16, "RPBE": -0.02, "ωB97M-V on a cluster": -0.01}, "agreement": "The slab's 3 methods with dispersion agree on the sign, and span 0.14 eV, or 127% of r²SCAN+rVV10's value.", "zero_point_term_to_add_eV": {"r²SCAN+rVV10": 0.01}}, {"quantity": "reaction energy", "definition": "The energy of the path's end less that of the reactants apart. It's negative where the step releases energy. The product is the minimum in which this path ends, and may not be the lowest.", "eV": {"r²SCAN+rVV10": 1.04, "CCSD(T) on a cluster": 1.63, "HSE06-D3(BJ)": 1.5, "rev-vdW-DF2": 1.17, "RPBE": 2.17, "ωB97M-V on a cluster": 1.55}, "agreement": "The slab's 3 methods with dispersion agree on the sign, and span 0.46 eV, or 44% of r²SCAN+rVV10's value. RPBE, without dispersion, has the same sign as r²SCAN+rVV10.", "zero_point_term_to_add_eV": {"r²SCAN+rVV10": 0.09}}], "rate_constants": {"about": "log₁₀ of rates in s⁻¹ over one saddle at one site, by harmonic transition-state theory. Each takes its method's energies, and r²SCAN+rVV10's quantum vibrations of the atoms that the zero-point terms cover, with those under 50 cm⁻¹ raised to that. The spread is that of the methods with dispersion. It isn't the whole error, since tunnelling, other paths, anharmonic motion and the other atoms' entropy are left out. None is given where a barrier is too low for the theory, or from a molecule that the method binds by under 3kT. They haven't been checked against measurements, and aren't rates of growth or etching.", "tables": [{"of": "From the gas over the saddle. It's for a free site and an ideal gas at 1 Torr, and holds while adsorbed molecules mostly desorb again. None is given where they would mostly fill the site.", "rates": [{"celsius": 25, "log10_per_second": {"r²SCAN+rVV10": -32.9, "CCSD(T) on a cluster": -48.6, "HSE06-D3(BJ)": -43.9, "rev-vdW-DF2": -30.4, "RPBE": -45.9, "ωB97M-V on a cluster": -44.8}, "spread_in_decades": 18.2}, {"celsius": 250, "log10_per_second": {"r²SCAN+rVV10": -17.2, "CCSD(T) on a cluster": -26.1, "HSE06-D3(BJ)": -23.5, "rev-vdW-DF2": -15.7, "RPBE": -24.6, "ωB97M-V on a cluster": -24.0}, "spread_in_decades": 10.4}, {"celsius": 600, "log10_per_second": {"r²SCAN+rVV10": -8.8, "CCSD(T) on a cluster": -14.2, "HSE06-D3(BJ)": -12.6, "rev-vdW-DF2": -7.9, "RPBE": -13.2, "ωB97M-V on a cluster": -12.9}, "spread_in_decades": 6.3}]}, {"of": "From the path's start over the saddle. The molecule can desorb instead, so this doesn't rank gases by how readily they react.", "rates": [{"celsius": 25, "log10_per_second": {"r²SCAN+rVV10": -27.0, "CCSD(T) on a cluster": null, "HSE06-D3(BJ)": null, "rev-vdW-DF2": -25.3, "RPBE": null, "ωB97M-V on a cluster": null}}, {"celsius": 250, "log10_per_second": {"r²SCAN+rVV10": null, "CCSD(T) on a cluster": null, "HSE06-D3(BJ)": null, "rev-vdW-DF2": -9.6, "RPBE": null, "ωB97M-V on a cluster": null}}]}, {"of": "Backwards from the path's end over the saddle.", "rates": [{"celsius": 25, "log10_per_second": {"r²SCAN+rVV10": -4.8, "CCSD(T) on a cluster": -10.5, "HSE06-D3(BJ)": -8.1, "rev-vdW-DF2": -0.1, "RPBE": 1.2, "ωB97M-V on a cluster": -8.3}, "spread_in_decades": 10.4}, {"celsius": 250, "log10_per_second": {"r²SCAN+rVV10": 2.9, "CCSD(T) on a cluster": -0.4, "HSE06-D3(BJ)": 1.0, "rev-vdW-DF2": 5.6, "RPBE": 6.3, "ωB97M-V on a cluster": 0.9}, "spread_in_decades": 6.0}, {"celsius": 600, "log10_per_second": {"r²SCAN+rVV10": 7.0, "CCSD(T) on a cluster": 5.1, "HSE06-D3(BJ)": 5.9, "rev-vdW-DF2": 8.6, "RPBE": 9.1, "ωB97M-V on a cluster": 5.9}, "spread_in_decades": 3.5}]}]}, "notes": ["A separate search over sites and conformers found no product of this equation alone that lies more than 0.05 eV below this path's."], "states": {"about": "All of these are r²SCAN+rVV10's, unless a key names another method. An atom's number is its place in the cell, and a bonded neighbour is any atom within about 1.3 times the sum of the covalent radii, which at a saddle can be a mere contact. Energies count from the surface before the step, with any arriving gas far away. An imaginary wavenumber is from DFT's curvature along a direction that the optimiser's model gave, so its size is a lower limit. Stiff vibrations are the harmonic ones above 1300 cm⁻¹, of the atoms around the reacting bonds alone. Atoms' moments are Hirshfeld's. A slab's gap and edges are those of the whole thin slab at its k-points, surface states and underside included, so they aren't the material's own. Those points omit Γ, so they can overstate even the slab's gap, and serve only to compare states. The dipole is the whole cell's, and is positive where its positive end is on top.", "in_order": [{"state": "the surface before the step", "is": "a minimum", "lengths_Å": {"C113–C116": 1.62}, "bonded_neighbours_Å": {"C113": "F145 1.35, C102 1.54, C98 1.54, C116 1.62", "C116": "F148 1.35, C101 1.54, C97 1.54, C113 1.62"}, "bader_charges_e": {"C113": 0.66, "C116": 0.65}, "gap_eV": {"r²SCAN+rVV10": 4.16, "HSE06-D3(BJ)": 4.56}, "band_edges_from_the_vacuum_eV": {"r²SCAN+rVV10": {"highest_filled": -8.59, "lowest_empty": -4.43}, "HSE06-D3(BJ)": {"highest_filled": -9.35, "lowest_empty": -4.79}}, "dipole_e_Å": -2.33}, {"state": "the arriving gas", "is": "an atom of F", "bonded_neighbours_Å": {"F161": "none"}, "bader_charges_e": {"F161": 0.0}, "moments_muB": {"molecule": 1.0, "F161": 1.0}}, {"state": "the path's start", "is": "a minimum", "energy_eV": -0.11, "lengths_Å": {"C113–F161": 3.48, "C113–C116": 1.62}, "bonded_neighbours_Å": {"C113": "F145 1.35, C98 1.54, C102 1.54, C116 1.62", "C116": "F148 1.35, C101 1.54, C97 1.54, C113 1.62", "F161": "none"}, "bader_charges_e": {"C113": 0.64, "C116": 0.66, "F161": -0.03}, "moments_muB": {"cell": 1.0, "F161": 0.95}, "gap_eV": {"r²SCAN+rVV10": 0.86, "HSE06-D3(BJ)": 2.49}, "dipole_e_Å": -2.39}, {"state": "the saddle", "is": "a saddle", "energy_eV": 2.15, "lengths_Å": {"C113–F161": 1.91, "C113–C116": 2.11}, "angles_deg": {"C116–C113–F161": 64}, "imaginary_wavenumber_per_cm": 269, "stiff_vibrations_per_cm": [1349], "bonded_neighbours_Å": {"C113": "F145 1.31, C98 1.52, C102 1.53", "C116": "F148 1.30, C101 1.50, C97 1.51", "F161": "none"}, "bader_charges_e": {"C113": 0.77, "C116": 0.73, "F161": -0.44}, "moments_muB": {"cell": 1.0, "F161": 0.43, "C116": 0.24}, "gap_eV": {"r²SCAN+rVV10": 1.55, "HSE06-D3(BJ)": 2.6}, "dipole_e_Å": -2.47}, {"state": "the path's end", "is": "a minimum", "energy_eV": 1.04, "lengths_Å": {"C113–F161": 1.35, "C113–C116": 2.55}, "stiff_vibrations_per_cm": [1301, 1313, 1398], "bonded_neighbours_Å": {"C113": "F145 1.31, F161 1.35, C102 1.54, C98 1.54", "C116": "F148 1.31, C101 1.48, C97 1.48", "F161": "C113 1.35"}, "bader_charges_e": {"C113": 1.25, "C116": 0.62, "F161": -0.65}, "moments_muB": {"cell": 1.0, "C116": 0.53, "F148": 0.12}, "gap_eV": {"r²SCAN+rVV10": 2.17, "HSE06-D3(BJ)": 2.5}, "dipole_e_Å": -2.29}]}, "structures": {"about": "Positions in Å of the reacting groups and the atoms that hold them, with the vacuum along +z. The minima and saddles are r²SCAN+rVV10's. The slab is periodic in its plane, so two bonded atoms may be printed a cell apart.", "the path's start": "C97 6.29 6.39 12.29; C98 6.29 8.75 12.31; C101 8.80 6.39 12.29; C102 8.80 8.75 12.31; C113 7.55 8.37 13.11; C116 7.55 6.75 13.09; F145 7.55 8.81 14.39; F148 7.55 6.28 14.35; F161 6.87 7.77 16.47", "the saddle": "C97 6.29 6.38 12.30; C98 6.29 8.76 12.34; C101 8.82 6.38 12.26; C102 8.81 8.73 12.29; C113 7.55 8.61 13.16; C116 7.58 6.51 13.08; F145 7.73 9.56 14.06; F148 7.68 5.77 14.15; F161 6.94 7.72 14.73", "the path's end": "C97 6.28 6.33 12.29; C98 6.29 8.76 12.33; C101 8.81 6.33 12.29; C102 8.80 8.75 12.33; C113 7.55 8.78 13.22; C116 7.55 6.24 13.06; F145 7.56 9.92 13.87; F148 7.55 5.91 14.32; F161 7.54 7.99 14.31"}, "run_times": ["r²SCAN+rVV10 relaxation, with the learned potential PET-MAD choosing the steps, 5 runs (160 to 161 atoms): 65 to 789 s each on 16 vCPUs (AMD EPYC, Intel Xeon).", "r²SCAN+rVV10 single point, with a search for lower electronic states, 8 runs (160 to 161 atoms): 104 to 799 s each on 16 vCPUs (AMD EPYC, AMD EPYC 9755, Intel Xeon, Intel Xeon 6975P-C).", "search for the step's paths with the learned potential PET-MAD and D3(BJ) (161 atoms): 1,282 s on 16 vCPUs (AMD EPYC).", "starts for a second search with the learned potential PET-MAD and D3(BJ) (161 atoms): 400 s on 8 vCPUs (AMD EPYC).", "searches for saddles and their ends with a learned potential, and not DFT (161 atoms): 34 s on one shared H100.", "single points on a second search's paths with the learned potential PET-MAD and D3(BJ) (161 atoms): 51 s on 4 vCPUs (Intel Xeon).", "r²SCAN+rVV10 relaxation of a molecule in the DFT code, with the learned potential PET-MAD choosing the steps (1 atoms): 19 s on 8 vCPUs (AMD EPYC).", "r²SCAN+rVV10 single point of a molecule in the DFT code, with a search for lower electronic states (1 atoms): 22 s on 8 vCPUs (AMD EPYC).", "r²SCAN+rVV10 search for saddles and their ends in the DFT code, with the learned potential PET-MAD choosing the steps (161 atoms): 2,024 s on 16 vCPUs (AMD EPYC).", "search for the lowest product with the learned potential PET-MAD and D3(BJ) (161 atoms): 308 s on 16 vCPUs (AMD EPYC).", "first guesses at the step's saddles with the learned potential PET-MAD and D3(BJ) (161 atoms): 351 s on 16 vCPUs (AMD EPYC).", "relaxations with a learned potential, and not DFT (161 atoms): 30 s on one shared H100.", "checks of the proposed structures with the learned potential PET-MAD and D3(BJ) (161 atoms): 16 s on 8 vCPUs (AMD EPYC).", "rev-vdW-DF2 single point of a molecule in the DFT code, with a search for lower electronic states (1 atoms): 17 s on 8 vCPUs (AMD EPYC).", "RPBE single point of a molecule in the DFT code, with a search for lower electronic states (1 atoms): 8 s on 8 vCPUs (AMD EPYC).", "HSE06-D3(BJ) single point of a molecule in the DFT code, with a search for lower electronic states (1 atoms): 10 s on 8 vCPUs (AMD EPYC).", "rev-vdW-DF2 single point, with a search for lower electronic states (160 atoms): 97 s on 16 vCPUs (Intel Xeon).", "RPBE single point, with a search for lower electronic states (160 atoms): 75 s on 16 vCPUs (AMD EPYC).", "HSE06-D3(BJ) single point, with a search for lower electronic states (160 atoms): 20 s on one H100.", "rev-vdW-DF2 single points on 3 structures in the DFT code, with a search for lower electronic states (161 atoms): 471 s on 16 vCPUs (AMD EPYC).", "RPBE single points on 3 structures in the DFT code, with a search for lower electronic states (161 atoms): 396 s on 16 vCPUs (Intel Xeon).", "HSE06-D3(BJ) single points on 3 structures in the DFT code, with a search for lower electronic states (161 atoms): 80 s on one H100.", "r²SCAN+rVV10 force constants by finite differences in the DFT code, 4 runs (160 to 161 atoms): 1,263 to 3,210 s each on 16 vCPUs (AMD EPYC, Intel Xeon).", "r²SCAN+rVV10 force constants by finite differences in the DFT code (1 atoms): 24 s on 8 vCPUs (AMD EPYC).", "search for open lines to the bond with the learned potential PET-MAD and D3(BJ) (161 atoms): 664 s on 16 vCPUs (Intel Xeon).", "r²SCAN+rVV10 search for a direct attack in the DFT code, with the learned potential PET-MAD choosing the steps (161 atoms): 5,330 s on 16 vCPUs (Intel Xeon).", "search for an intact product with the learned potential PET-MAD and D3(BJ) (161 atoms): 559 s on 16 vCPUs (AMD EPYC).", "single points of a molecule or a capped cluster in HSE06-D3(BJ), ωB97M-V, r²SCAN+rVV10, in a triple-zeta basis, in the DFT code, 5 runs (1 to 24 atoms): 3 to 271 s each on 8 vCPUs (AMD EPYC, AMD EPYC 9755).", "CCSD(T) of a molecule or a capped cluster in a triple-zeta basis, with MP2 in a quadruple-zeta one, in the DFT code, 4 runs (23 to 24 atoms): 219 to 1,056 s each on 32 vCPUs (AMD EPYC, Intel Xeon).", "CCSD(T) of a molecule or a capped cluster in a triple-zeta basis, with MP2 in a quadruple-zeta one, in the DFT code (1 atoms): 5 s on 8 vCPUs (AMD EPYC)."]}